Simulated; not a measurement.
{"formula": "Ba2CeTaO6", "space_group": "C2/m", "property": "band gap and magnetic moments under pressure", "method": {"name": "r²SCAN+U (U = 1 eV on Ce), from cells of slightly less and more volume with the shape and atoms relaxed, at 0 K", "program": "dft", "known_error": "In our tests of r²SCAN on nine mostly stiff crystals without moments, the gap's dE/d ln V was on average 1.0 eV from the measured one and its dE/dP 7 meV per GPa, though a soft crystal's error per GPa can be many times that, and those tests say nothing of a magnet's slopes."}, "notes": ["The slopes leave out spin–orbit coupling, which can change them.", "The remaining notes are on the crystal's structure and ground state.", "In our tests on UO₂, CeO₂ and CeF₃, the gap in r²SCAN+U was about 1 to 3 eV too narrow (against the measured gaps in Chen and Kaltsoyannis, J. Phys. Chem. C 126, 11426, 2022; Lukens et al., Chemical Science, 2023; and Itoh et al., Journal of Luminescence, 2009).", "r²SCAN+U can choose the wrong magnetic order, or give one to a crystal that really has none."], "caution": "The crystal's structure or ground state is in some doubt; see the notes after the results.", "structure": {"cell": {"a": 10.505, "b": 6.074, "c": 6.136, "beta": 125.27}, "sites": [["Ba", "4i", 0.2485, 0, 0.7434], ["Ce", "2a", 0, 0, 0], ["Ta", "2d", 0, 0.5, 0.5], ["O", "4i", 0.2719, 0, 0.2062], ["O", "8j", 0.0356, 0.2683, 0.3088]], "relaxed_in": "r²SCAN+U (U = 1 eV on Ce)", "starting_structure": "a calculated one from the Materials Project"}, "values": {"gap_slope_with_pressure_meV_per_GPa": -37.7, "gap_slope_with_log_volume_eV": 5.03, "least_direct_gap_slope_with_log_volume_eV": 4.97, "log_moment_slope_with_log_volume": 0.04, "hydrostatic_bulk_modulus_GPa": 133}, "ground_state": {"method": "r²SCAN+U", "program": "dft", "energy_above_hull_meV_per_atom": 0, "band_gap_eV": 1.05, "band_gap_with_spin_orbit_eV": 0.97, "magnetic_order": "ferromagnetic", "kind_of_order_is_decided_in_this_method": false}, "notes_on_the_results": {"notes": ["With 2% less and more volume (steps of 0.02 in ln V), and the shape and atoms relaxed, in the same magnetic order, the pressure changes by +2.78 and −2.56 GPa, which is a bulk modulus of 133 GPa. Each 1% of volume changes a by 0.34%, b by 0.37% and c by 0.26%, and the angles too.", "The r²SCAN+U gap changes by −100 meV when squeezed and by +101 meV when stretched, so dE/d ln V is 5.03 eV and dE/dP is −37.7 meV per GPa.", "The least direct gap changes by −98 meV when squeezed and by +100 meV when stretched, so its dE/d ln V is 4.97 eV and its dE/dP is −37.2 meV per GPa.", "The integral of the spin density's size, which is 0.11 μB per atom, changes by −0.07% when squeezed and by +0.07% when stretched, so d ln m/d ln V is 0.04. The net moment doesn't change.", "The remaining notes are on the crystal's structure and ground state.", "The magnetic order is undecided, since the lowest states are too close to rank with confidence."]}, "run_times": {"this_property": ["r²SCAN+U relaxation in a fixed cell, 7 runs (10 atoms, 6×6×6 k-mesh, spin-polarised): from 51 s (3 steps) to 2.8 min (5 steps) on 16 vCPUs (AMD EPYC), summing to 11 min.", "r²SCAN+U single point with band energies, 3 runs (10 atoms, 6×6×6 k-mesh, bands at 74 k-points, spin-polarised): 22 to 25 s each on 16 vCPUs (AMD EPYC), summing to 70 s.", "Together these used 3.3 vCPU-hours."]}}